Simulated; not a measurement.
{"formula": "Ag3AmS3", "space_group": "R-3", "property": "Bader charges", "method": {"name": "r²SCAN, with Bader's analysis of the density", "program": "our DFT code", "known_error": "In our tests on over 100 crystals, our DFT code's and VASP's mean charges of an element differed by 0.01 e in the median, and by about 0.3 e at most, in perchlorates, where our DFT code's match a calculation with all the electrons."}, "notes": ["A Bader charge is not an oxidation state: in a salt it's usually smaller, and in an alloy it also counts how the atoms share the space.", "Our own script averages the atoms' charges, and gives any maximum of the density on a bond between two like atoms of a non-metal or metalloid to those atoms.", "Electrons between the atoms, as in an electride, count as an atom's unless the density has a maximum there.", "The values leave out spin–orbit coupling.", "The remaining notes are on the crystal's structure and ground state.", "Nearly all the compounds of Am from which the hull is built are copies of like elements' compounds, so a missing competing phase is likelier than usual.", "A partly filled 5f shell has several states in r²SCAN, and a calculation can end in one that is up to 0.1 eV per atom above the lowest, with another gap and another ranking of the magnetic orders. In our tests against measurement, r²SCAN bound trivalent americium too weakly, by about 0.8 eV for each Am atom, and tetravalent by 0.4. So it can make americium divalent where it really isn't.", "The ground state's moments on americium are the spins alone, without the orbital moments that spin–orbit coupling brings. In trivalent americium, the usual kind, the orbital moment cancels the spin, so americium may really have no moment.", "r²SCAN puts the filled 5f levels of americium too high and the empty ones too low, which can close a gap, and then makes its magnetic order unreliable.", "r²SCAN can give a metal moments that are too large, or that the real one lacks, and can choose the wrong order."], "structure": {"cell": {"a": 7.249, "c": 20.314}, "sites": [["Ag", "18f", 0.0029, 0.3187, 0.1231], ["Am", "6c", 0, 0, 0.3338], ["S", "18f", 0.002, 0.3522, 0.9231]], "relaxed_in": "r²SCAN", "starting_structure": "a guess, made by putting other elements into another crystal's structure, with its cell estimated from like compounds, by learned potentials and a fit to DFT's volumes"}, "values": {"mean_charges_e": {"Ag": 0.39, "Am": 1.67, "S": -0.95}, "mean_basin_volumes_Å3": {"Ag": 19.9, "Am": 19.9, "S": 24.5}}, "ground_state": {"method": "r²SCAN", "program": "our DFT code", "energy_above_hull_meV_per_atom": 23, "magnetic_order": "ferromagnetic"}, "notes_on_the_results": {"notes": ["The remaining notes are on the crystal's structure and ground state.", "Spin–orbit coupling takes the ground state's density of states at the Fermi level from 0.45 to 0.59 per eV per atom."]}, "run_times": {"this_property": ["Our DFT code, r²SCAN single point with Bader charges (14 atoms, 392 k-points, spin-polarised): 90 s on 16 vCPUs (Intel Xeon)."]}}